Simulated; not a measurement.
{"formula": "Fr2NaScCl6", "space_group": "Fm-3m", "property": "electric field gradients and quadrupole couplings", "method": {"name": "r²SCAN+rVV10", "program": "dft", "known_error": "In our tests on 74 crystals, 83 quadrupole couplings of various elements lay typically 10% from the measured ones, and within 25% four times in five, though small ones can be far off."}, "notes": ["The gradients are for atoms at rest. Vzz is the tensor's principal value of largest size. A coupling is the size of eQVzz/h, for the isotope's tabulated quadrupole moment Q (Stone, IAEA, INDC(NDS)-0833, 2021).", "The values leave out spin–orbit coupling.", "The remaining notes are on the crystal's structure and ground state.", "Nearly all the compounds of Fr from which the hull is built are copies of like elements' compounds, so a missing competing phase is likelier than usual.", "The gap of a halide in r²SCAN+rVV10 is typically 25 to 35% too narrow, by our tests."], "structure": {"cell": {"a": 10.484}, "sites": [["Fr", "8c", 0.25, 0.25, 0.25], ["Na", "4a", 0, 0, 0], ["Sc", "4b", 0.5, 0.5, 0.5], ["Cl", "24e", 0.2624, 0, 0]], "relaxed_in": "r²SCAN+rVV10", "starting_structure": "a guess, made by putting other elements into another crystal's structure, with its cell estimated from like compounds, by learned potentials and a fit to DFT's volumes"}, "values": {"sites": {"Fr": {"Vzz_1e21_V_per_m2": 0.0}, "Na": {"Vzz_1e21_V_per_m2": 0.0}, "Sc": {"Vzz_1e21_V_per_m2": 0.0}, "Cl": {"Vzz_1e21_V_per_m2": 5.75, "asymmetry": 0.0, "Vzz_axis": "along ⟨100⟩ (along its bonds to Na and Sc)", "isotope": "35Cl", "quadrupole_coupling_size_MHz": 11.4, "highest_NQR_line_MHz": 5.68}}}, "ground_state": {"method": "r²SCAN+rVV10", "program": "dft", "energy_above_hull_meV_per_atom": 0, "magnetic_order": "none"}, "notes_on_the_results": {"notes": ["Among the atoms of Cl, Vzz lies along 3 different directions.", "By Löwdin's projections, Cl's p orbital along the axis of Vzz holds 1.81 electrons, and the two across it 1.91 each on average. These counts move charge from anions to cations, so they compare only between sites with like neighbours, and to about 0.03 electron. In our tests an imbalance of under 0.2 electron followed the gradient poorly."]}, "run_times": {"this_property": ["r²SCAN+rVV10 single point with electric field gradients (10 atoms, 5×5×5 k-mesh): 13 s on 4 vCPUs (Intel Xeon).", "r²SCAN+rVV10 single point (10 atoms, 5×5×5 k-mesh): 22 s on 4 vCPUs (Intel Xeon).", "Together these used 2.3 vCPU-minutes."]}}